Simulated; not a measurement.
{"formula": "B4C", "space_group": "Cm", "property": "point defect", "of": {"defect": "O on C's site", "site": ["C", "2a", 0.5729, 0, 0.9234]}, "method": {"name": "DD-RSH-CAM supercell at one k-point, with the atoms relaxed from where r²SCAN left them after a search in PBEsol, and corrected for its size, with r²SCAN's changes of energy in a larger supercell of 315 atoms", "program": "VASP 6.6.1, with our DFT code for the band gap and the permittivities, and pydefect 0.10.1 for the correction", "known_error": "This sort of defect wasn't checked systematically, but donors' levels deeper than 0.1 eV were 0.4 eV from measured ones on average, and anion vacancies' 0.2 eV; those tests had no larger supercell and no relaxation in the hybrid. This method failed a later check on impurities of many sorts, though it would have passed without the cases in Ge. It missed 6 of 24 measured levels, and we allowed at most a fifth. With each missed one put at a band edge, it was off by 19% of the gap on average, and a guess of mid-gap by 28%. That leaves out 82 more, which it hadn't settled or hadn't been run for. Of the 17 in hosts other than Ge it missed 3, and was off by 14%, against that guess's 25%."}, "notes": ["An element's sites are numbered in the order in which the structure lists them.", "The remaining notes are on the crystal's structure and ground state.", "The gap in r²SCAN is typically 20 to 30% too narrow, by our tests."], "caution": "Some of these results are doubtful; see the notes after them.", "values": {"stable_charges": null, "transition_levels": null}, "structure": {"cell": {"a": 8.753, "b": 5.594, "c": 5.045, "beta": 118.8}, "sites": [["B", "2a", 0, 0, 0], ["B", "2a", 0.1853, 0, 0.6569], ["B", "2a", 0.3835, 0, 0.6313], ["B", "2a", 0.694, 0, 0.8085], ["B", "4b", 0.0249, 0.1625, 0.324], ["B", "4b", 0.1327, 0.2567, 0.1186], ["B", "4b", 0.251, 0.2543, 0.5142], ["B", "4b", 0.3567, 0.161, 0.3041], ["C", "2a", 0.1965, 0, 0.9945], ["C", "2a", 0.5729, 0, 0.9234], ["C", "2a", 0.8176, 0, 0.701]], "relaxed_in": "r²SCAN", "starting_structure": "a calculated one from the Alexandria database"}, "ground_state": {"method": "r²SCAN", "program": "our DFT code", "energy_above_hull_meV_per_atom": 0, "magnetic_order": "none"}, "notes_on_the_results": {"notes": ["Charges from +2 to −2 were calculated, in a supercell of 120 atoms whose images lie 10.1 Å apart. There, at one mean-value k-point, away from Γ, VASP relaxed 88 defect structures with PBEsol, and then, with r²SCAN, the best at each charge that the defect held. A relaxation stops, often at its first step in the second functional, once it is predicted to gain under 4 meV more in the first or 8 meV in the second, and that gain is counted. One that runs out of steps may have up to 50 meV left. The size correction (after Kumagai and Oba) uses a static permittivity of 7.3 to 8.2 by axis. Each of three sites of C had its own search through the charges. The numbers here are for the site C2, on which the defect costs least in r²SCAN, to within 0.05 eV, at a charge of 0.", "VASP then relaxed the perfect cell and five of the defect's structures in DD-RSH-CAM, on the same lattice. The perfect cell's atoms hardly moved. The valence-band top is the perfect cell's highest level, moved by r²SCAN's step from its k-point to the true top. The gap of 4.03 eV is DD-RSH-CAM's by our DFT code on r²SCAN's structure, less the 0.01 eV by which relaxing narrowed it at the cell's k-point. DD-RSH-CAM's share of exact exchange falls from 100% at short range to 15% at long range, which is the inverse of the crystal's electronic permittivity, and is half way between at 0.3 Å.", "With r²SCAN, VASP also relaxed the states that are stable or nearly so in a larger supercell, of 315 atoms whose images lie 13.3 Å apart, and corrected them likewise. That changed their energies by −0.02 eV at +2, −0.08 eV at +1, −0.07 eV at 0, −0.04 eV at −1 and −0.12 eV at −2. DD-RSH-CAM wasn't run in that cell, and its energies at those charges are given the same changes.", "Its levels in DD-RSH-CAM aren't settled, since at a charge of −1 a carrier has a wide orbital, which in so small a cell gains up to 0.3 eV too much by exchange with itself.", "Counting from the valence-band top, the study from r²SCAN's energies, in HSE06's gap of 3.8 eV, has (+2/0) at 0.22 eV. That puts (+2/0) 3.58 eV below HSE06's conduction-band bottom.", "These further numbers aren't settled. By DD-RSH-CAM's own states, at +2, +1, 0, −1 and −2, (+2/0) lies 0.22 eV above the valence-band top, and (0/−1) lies 0.00 eV below the conduction-band bottom. The energy of so spread an electron depends on the cell. At its one k-point, the perfect crystal's lowest empty level lies 0.33 eV above the conduction-band bottom, and the electron gains up to 0.28 eV by exchange with itself.", "The functionals r²SCAN and HSE06 agree that this defect can turn positive (a donor level), and that it is stable at a charge of +2 and 0. A level counts here however deep it is, and needn't dope the crystal. Further charges may be stable in r²SCAN. The defect has no settled list of charges in DD-RSH-CAM. The one level that can be compared is (+2/0): r²SCAN and HSE06 put it 6% and 4% of the way up their gaps, and differ by 2% of the gap. Levels that aren't settled in DD-RSH-CAM are left out of this comparison, and the functionals may differ more on those. These results aren't independent: each hybrid starts from r²SCAN's structures and spins and tries no other charge, and r²SCAN takes HSE06's band edges."]}, "run_times": {"this_property": ["Our DFT code, r²SCAN DFPT permittivity and Born charges with their ground state (15 atoms, 80 k-points, further k-points of its own for the field's response): 8 s on 16 vCPUs (AMD EPYC).", "Our DFT code, RPA@r²SCAN dielectric matrix at one q-point with its ground state (15 atoms, 4 k-points, 972 empty bands, 150 eV screening cutoff): 7 s on 16 vCPUs (AMD EPYC).", "Our DFT code, DD-RSH-CAM single point (15 atoms, 60 k-points): 17 s on 16 vCPUs (AMD EPYC).", "Our DFT code, DD-RSH-CAM's screened stand-in single point with band energies (15 atoms, 60 k-points, bands at 4 k-points): 29 s on 16 vCPUs (AMD EPYC).", "Our DFT code, r²SCAN single point (15 atoms, 80 k-points): 5 s on 4 vCPUs (AMD EPYC).", "Our DFT code, HSE06 single point with band energies (15 atoms, 60 k-points, bands at 4 k-points): 23 s on 16 vCPUs (AMD EPYC).", "Our DFT code, r²SCAN single point with band energies (15 atoms, 180 k-points, bands at 4 k-points): 7 s on 4 vCPUs (AMD EPYC).", "Our DFT code, r²SCAN DFPT Γ-point phonons, permittivity and Born charges with their ground state (15 atoms, 80 k-points, further k-points of its own for the field's response): 17 s on 16 vCPUs (AMD EPYC).", "pydefect, finite-size charge corrections, 88 runs: 2 to 5 s each on 4 vCPUs, summing to 3.8 min.", "Its runs, timed or not, include those on the perfect crystal, and the semilocal search for the defect's structures."]}}